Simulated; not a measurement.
{"formula": "BaSr2O3", "space_group": "P-3m1", "property": "effective masses", "method": {"name": "r²SCAN without spin–orbit coupling or phonons, as the bare bands' conductivity masses, averaged over each edge's carriers at 300 K", "program": "The DFT code and BoltzTraP2 26.3.1", "known_error": "In our tests against HSE06 with spin–orbit coupling, r²SCAN's mean masses were 8% off for the electrons of 12 semiconductors and 13% off for the holes of nine, which were mostly too light."}, "notes": ["A carrier's mass is the harmonic mean over directions.", "The distance to the next band is the least at one k-point, among the states within 0.1 eV of the edge.", "The remaining notes are on the crystal's structure and ground state.", "The gap in r²SCAN is typically 20 to 30% too narrow, by our tests."], "structure": {"cell": {"a": 3.731, "c": 9.197}, "sites": [["Ba", "1a", 0, 0, 0], ["Sr", "2d", "1/3", "2/3", 0.3404], ["O", "1b", 0, 0, 0.5], ["O", "2d", "1/3", "2/3", 0.8189]], "relaxed_in": "r²SCAN", "starting_structure": "a calculated one from the Open Quantum Materials Database"}, "values": {"electron_mass_mₑ": 0.56, "electron_masses_by_direction_mₑ": {"in the ab plane": 0.52, "along c": 0.66}, "electron_density_of_states_mass_mₑ": 1.3, "effective_density_of_conduction_states_at_300_K_per_cm3": 3.7e+19, "conduction_bottom_at": "M", "distance_to_the_next_conduction_band_eV": 2.1, "hole_mass_mₑ": 1.8, "hole_masses_by_direction_mₑ": {"in the ab plane": 1.8, "along c": 1.7}, "hole_density_of_states_mass_mₑ": 7.4, "effective_density_of_valence_states_at_300_K_per_cm3": 5e+20, "valence_top_at": "M", "distance_to_the_next_valence_band_eV": 0.0}, "ground_state": {"method": "r²SCAN", "program": "dft", "energy_above_hull_meV_per_atom": 20, "magnetic_order": "none"}, "run_times": {"this_property": ["r²SCAN single point with band energies, 5 runs (6 atoms, 72 k-points): from 3 s (bands at 68 k-points) to 7 s (bands at 320 k-points) on 4 vCPUs (AMD EPYC), summing to 29 s.", "BoltzTraP2, band interpolation and Boltzmann transport (6 atoms, 6 bands, 560 irreducible k-points): 13 s on 4 vCPUs (AMD EPYC).", "Together these used 2.8 vCPU-minutes."]}}